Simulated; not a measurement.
{"formula": "RbYbBr3", "space_group": "Pnma", "property": "band gap", "method": {"name": "HSE06, without phonons or spin–orbit coupling, but for the values that name the coupling", "program": "dft", "known_error": "In our tests on two compounds of divalent ytterbium, HSE06's gap without spin–orbit coupling was 0.3 and 0.85 eV narrower than the measured one."}, "notes": ["The change that spin–orbit coupling makes to the gap is from HSE06 made self-consistent with it.", "HSE06 puts ytterbium's filled 4f levels too high, so a gap that starts from them is too narrow, and far too narrow with the coupling.", "The remaining notes are on the crystal's structure and ground state.", "r²SCAN binds trivalent Yb too weakly, by about 0.6 eV for each Yb atom beyond its usual error, and divalent YbCl₂ by 0.4, in our tests against measurement.", "r²SCAN puts ytterbium's filled 4f states too high, so the real gap may be much wider than r²SCAN's."], "caution": "The crystal's structure or ground state is in some doubt; see the notes after the results.", "structure": {"cell": {"a": 8.016, "b": 11.112, "c": 7.632}, "sites": [["Rb", "4c", 0.0715, 0.25, 0.4767], ["Yb", "4a", 0, 0, 0], ["Br", "4c", 0.4871, 0.25, 0.5842], ["Br", "8d", 0.198, 0.5422, 0.6931]], "relaxed_in": "r²SCAN+rVV10", "starting_structure": "a calculated one from the Materials Project"}, "values": {"band_gap_eV": 3.06, "gap_type": "direct", "valence_top_at": "Γ", "conduction_bottom_at": "Γ", "least_direct_gap_eV": 3.06, "band_gap_with_spin_orbit_eV": 2.42, "least_direct_gap_with_spin_orbit_eV": 2.42}, "ground_state": {"method": "r²SCAN+rVV10", "program": "dft", "energy_above_hull_meV_per_atom": 9, "band_gap_eV": 0.86, "band_gap_with_spin_orbit_eV": 0.31, "magnetic_order": "none"}, "notes_on_the_results": {"notes": ["The remaining notes are on the crystal's structure and ground state.", "The crystal lies 9 meV per atom above another structure of this formula, one from Alexandria in space group Cmcm."]}, "run_times": {"this_property": ["HSE06 single point with band energies (20 atoms, 24 k-points, bands at 5 k-points): 4.6 min on 32 vCPUs (AMD EPYC).", "HSE06 single point (20 atoms, 8 k-points): 1.8 min on 16 vCPUs (AMD EPYC).", "HSE06+SOC single point (20 atoms, 8 k-points): 7.8 min on 32 vCPUs (AMD EPYC).", "Together these used 7.1 vCPU-hours."]}}